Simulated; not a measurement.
{"formula": "CaAs", "space_group": "P-62m", "property": "Seebeck coefficient against doping and temperature", "of": {"carriers": "holes"}, "method": {"name": "Boltzmann equation at a constant relaxation time, on HSE06's bands with spin–orbit coupling, as our own script fitted them to its levels and r²SCAN's", "program": "The DFT code and BoltzTraP2 26.3.1", "known_error": "In our tests on five undoped semimetals at 300 K, it had the wrong sign in two, and missed the measured coefficients by 8 to 79 μV/K, while it gave another, Fe₂VAl, a false gap of about 1 eV. In later tests with the DFT code on ScAs and WSi₂, whose bands overlap by over 1 eV, it had the right signs, and missed their small coefficients by up to 7 μV/K. In our tests on 16 doped crystals with gaps under 1 eV in r²SCAN, it missed 66 measured coefficients by 20 μV/K in the median, and nine in ten by under 70."}, "notes": ["BoltzTraP2 interpolated the bands from 258 k-points that symmetry leaves distinct, and misses further points near the edges by about 1 meV.", "The undoped values hang on the gap, and the coefficient above all on the assumption that electrons and holes have the same relaxation time. At 300 K they hold only for a perfect crystal, since a real one's defects can outnumber so few carriers.", "Each mass is that of one parabolic band with as many holes and the same conductivity or Seebeck coefficient. Those are of the holes alone, and count the undoped crystal's own among them.", "The values without an axis are for grains of all orientations side by side.", "While one sign of carrier conducts, the coefficient depends on how the relaxation time changes with energy, and not on its length. The second set of values has scattering in proportion to the density of states, which in doped crystals missed measurements by more, nearly always falling short, and sometimes had the wrong sign.", "Doping only moves the Fermi level in the static crystal's bands, which is crude at 10²¹ per cm³. Phonon drag and polarons are left out, and whether the crystal can be so doped or so heated isn't calculated."], "caution": "Some of these results are doubtful; see the notes after them.", "values": {"net_doping_per_cm3": [1e+18, 1e+19, 1e+20, 1e+21], "seebeck_coefficient_microvolt_per_K": {"300 K": [383, 202, 70, 28], "600 K": [-157, 210, 137, 54], "900 K": [-190, -75, 175, 76]}, "seebeck_coefficient_with_scattering_by_density_of_states_microvolt_per_K": {"300 K": [333, 154, 28, 11], "600 K": [-22, 185, 68, 19], "900 K": [-73, 12, 99, 26]}, "seebeck_coefficient_by_axis_microvolt_per_K": {"a": {"300 K": [389, 201, 69, 28], "600 K": [313, 287, 136, 53], "900 K": [273, 284, 189, 73]}, "c": {"300 K": [374, 204, 71, 27], "600 K": [-310, 125, 138, 54], "900 K": [-299, -223, 158, 79]}}, "conductivity_over_relaxation_time_1e18_per_ohm_m_s": {"300 K": [0.061, 0.6, 5.4, 40], "600 K": [0.4, 0.64, 5.2, 40], "900 K": [1.9, 1.8, 5.0, 39]}, "conductivity_over_relaxation_time_by_axis_1e18_per_ohm_m_s": {"a": {"300 K": [0.053, 0.52, 4.6, 34], "600 K": [0.15, 0.5, 4.4, 33], "900 K": [0.56, 0.77, 4.2, 32]}, "c": {"300 K": [0.078, 0.76, 7.0, 53], "600 K": [0.9, 0.92, 6.7, 53], "900 K": [4.7, 3.7, 6.7, 52]}}, "undoped_seebeck_coefficient_microvolt_per_K": {"300 K": -314, "600 K": -229, "900 K": -200}, "undoped_seebeck_coefficient_with_scattering_by_density_of_states_microvolt_per_K": {"300 K": -154, "600 K": -88, "900 K": -83}, "undoped_seebeck_coefficient_by_axis_microvolt_per_K": {"a": {"300 K": 382, "600 K": 287, "900 K": 270}, "c": {"300 K": -494, "600 K": -352, "900 K": -304}}, "undoped_conductivity_over_relaxation_time_1e18_per_ohm_m_s": {"300 K": 0.011, "600 K": 0.43, "900 K": 2.0}, "undoped_conductivity_over_relaxation_time_by_axis_1e18_per_ohm_m_s": {"a": {"300 K": 0.0033, "600 K": 0.12, "900 K": 0.54}, "c": {"300 K": 0.025, "600 K": 1.0, "900 K": 4.9}}, "undoped_carriers_of_each_sign_per_cm3": {"300 K": 4.9e+16, "600 K": 2.2e+18, "900 K": 1.1e+19}, "fermi_level_below_the_valence_band_top_eV": {"300 K": [-0.05, 0.02, 0.16, 0.49], "600 K": [-0.11, -0.04, 0.13, 0.48], "900 K": [-0.11, -0.08, 0.1, 0.47]}, "conductivity_mass_in_electron_masses": {"300 K": [0.47, 0.47, 0.53, 0.7], "600 K": [0.5, 0.51, 0.55, 0.71], "900 K": [0.55, 0.55, 0.58, 0.73]}, "seebeck_mass_in_electron_masses": {"300 K": [0.45, 0.45, 0.52, 0.93], "600 K": [0.5, 0.51, 0.58, 0.9], "900 K": [0.58, 0.59, 0.65, 0.87]}, "highest_power_factor_over_relaxation_time_1e10_W_per_m_K2_s": {"300 K": 3.3, "600 K": 12, "900 K": 24}, "doping_at_that_power_factor_per_cm3": {"300 K": 3e+20, "600 K": 5e+20, "900 K": 6e+20}, "seebeck_coefficient_at_that_power_factor_microvolt_per_K": {"300 K": 48, "600 K": 75, "900 K": 100}, "with_a_coefficient_of_at_least_100_microvolt_per_K": {"highest_power_factor_over_relaxation_time_1e10_W_per_m_K2_s": {"300 K": 2.8, "600 K": 11}, "doping_at_that_power_factor_per_cm3": {"300 K": 3e+19, "600 K": 2e+20}, "seebeck_coefficient_at_that_power_factor_microvolt_per_K": {"300 K": 128, "600 K": 101}}, "gap_of_these_bands_eV": 0.27}, "structure": {"cell": {"a": 7.831, "c": 5.884}, "sites": [["Ca", "3f", 0.3156, 0, 0], ["Ca", "3g", 0.6496, 0, 0.5], ["As", "2e", 0, 0, 0.2879], ["As", "4h", "1/3", "2/3", 0.2171]], "relaxed_in": "r²SCAN+rVV10", "starting_structure": "a measured one from the Crystallography Open Database"}, "ground_state": {"method": "r²SCAN+rVV10", "program": "dft", "energy_above_hull_meV_per_atom": 0, "magnetic_order": "none"}, "notes_on_the_results": {"notes": ["The bands are r²SCAN's, corrected by a fit to HSE06's own levels at 36 k-points. Near the edges the fit misses a point that is left out of it by about 2 meV, on average.", "The bands have a gap of 0.27 eV, against next to no gap or overlap in r²SCAN with spin–orbit coupling. HSE06 was made self-consistent on a thin k-mesh, which can widen a narrow gap by about 0.05 eV.", "Within 0.3 eV of their top, the valence bands have maxima at Γ (one valley) and at Γ (one valley, 0.20 eV lower).", "The undoped crystal's own electrons and holes change the coefficient by 10 μV/K or more up to 10¹⁹ per cm³ at 600 K and up to 10²⁰ at 900 K, and the second set's often at heavier doping and lower temperature too. Those values, of which some even have their sign reversed, hang on the gap, and on giving electrons and holes the same relaxation time.", "The highest power factor is sought among the dopings of 10¹⁷ to 10²¹ per cm³ that give the coefficient the carriers' own sign, and leave the Fermi level within 0.5 eV of the gap. At 300 and 600 K its coefficient is under 100 μV/K in size, so the carriers' own conduction of heat would leave a poor thermoelectric.", "The remaining notes are on the crystal's structure and ground state.", "Learned potentials relaxed some other structures of this formula and put them higher, and DFT didn't calculate them, so one may still be lower.", "In r²SCAN+rVV10, a gap as narrow as this crystal's is often half the real one, or less."]}, "run_times": {"this_property": ["r²SCAN single point, 2 runs (12 atoms): 14 s (36 k-points) and 25 s (441 k-points) on 4 vCPUs (AMD EPYC).", "r²SCAN single point with band energies (12 atoms, 96 k-points, bands at 65 k-points): 18 s on 16 vCPUs (AMD EPYC).", "r²SCAN single point with band energies, 2 runs (12 atoms, 96 k-points): 14 s (bands at 6 k-points) and 22 s (bands at 12 k-points) on 4 vCPUs (AMD EPYC).", "r²SCAN+SOC single point with band energies, 6 runs (12 atoms, 80 k-points): from 19 s (bands at 6 k-points) to 79 s (bands at 90 k-points) on 16 vCPUs (AMD EPYC), summing to 5.2 min.", "Gaussian-process model of a hybrid's correction to the bands, 3 runs: 2 s each on 4 vCPUs (AMD EPYC), summing to 6 s.", "HSE06+SOC single point with band energies, 4 runs (12 atoms, 3×3×3 k-mesh, light settings): from 2.7 min (bands at 6 k-points) to 3.3 min (bands at 9 k-points) on 32 vCPUs (AMD EPYC), summing to 12 min.", "BoltzTraP2, band interpolation and Boltzmann transport (12 atoms, 14 bands, 258 irreducible k-points): 13 s on 4 vCPUs (AMD EPYC).", "BoltzTraP2, band interpolation and search for valleys (12 atoms, 14 bands, 258 irreducible k-points): 9 s on 4 vCPUs (AMD EPYC).", "Together these used 7.9 vCPU-hours."]}}